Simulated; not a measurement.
{"formula": "TaNbPd2B2", "space_group": "Amm2", "property": "plasma frequency and Fermi velocity", "method": {"name": "r²SCAN", "program": "The DFT code and BoltzTraP2 26.3.1", "known_error": "In our tests on 28 metals, its plasma frequencies missed the measured ones by 13% in the median and were mostly too high, most of all in the magnets Fe and FeSn, at 1.7 and 2.6 times the measured."}, "notes": ["BoltzTraP2 interpolated the bands from 468 irreducible k-points. The sums over the Fermi surface are at 300 K, without spin–orbit coupling. The plasma frequency is Drude's, unscreened. All electrons are taken to have one mean free path λ, which isn't calculated. Correlations that make electrons heavier are left out."], "structure": {"cell": {"a": 3.103, "b": 3.38, "c": 14.212}, "sites": [["Ta", "2a", 0, 0, 0], ["Nb", "2b", 0.5, 0, 0.1802], ["Pd", "2a", 0, 0, 0.7881], ["Pd", "2b", 0.5, 0, 0.3938], ["B", "2a", 0, 0, 0.6208], ["B", "2b", 0.5, 0, 0.5591]], "relaxed_in": "r²SCAN", "starting_structure": "a calculated one from the Open Quantum Materials Database"}, "values": {"plasma_frequency_eV": 4.35, "rms_fermi_velocity_1e5_m_per_s": 4.62, "resistivity_times_mean_free_path_1e-16_ohm_m2": 13.4, "lowest_plasma_frequency_eV": 2.76, "highest_plasma_frequency_eV": 4.98, "resistivity_times_mean_free_path_along_best_axis_1e-16_ohm_m2": 10.4, "resistivity_times_mean_free_path_along_worst_axis_1e-16_ohm_m2": 27.2}, "ground_state": {"method": "r²SCAN", "program": "dft", "energy_above_hull_meV_per_atom": 10, "magnetic_order": "none"}, "notes_on_the_results": {"notes": ["The plasma frequency is 4.98 eV along b, 4.94 along a and 2.76 along c, with a root mean square of 4.35. On their own k-mesh, these sums have 0.42 states per eV and atom at the Fermi level.", "The resistivity times λ is 10.4 × 10⁻¹⁶ Ω m² along b, 10.9 along a and 27.2 along c, with a harmonic mean of 13.4."]}, "run_times": {"this_property": ["r²SCAN single point with band energies, 2 runs (6 atoms, 576 k-points): 19 s (bands at 194 k-points) and 22 s (bands at 320 k-points) on 4 vCPUs (AMD EPYC).", "r²SCAN single point with band energies (6 atoms, 576 k-points, bands at 468 k-points): 12 s on 16 vCPUs (AMD EPYC).", "BoltzTraP2, band interpolation and Boltzmann transport, 2 runs (6 atoms, 4 bands): 7 s (468 irreducible k-points) and 10 s (194 irreducible k-points) on 4 vCPUs (Intel Xeon).", "Together these used 7.1 vCPU-minutes."]}}